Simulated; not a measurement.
{"material": "Y₂C on H-terminated diamond(110)", "family": "contacts to diamond", "design": {"semiconductor": "diamond", "face": "(110)", "contact": "Y2C", "termination": "H"}, "name": "Y₂C on H-terminated diamond(110)", "semiconductor": "diamond", "semiconductor_face": "(110)", "contact": "Y2C", "contact_structure": "relaxed from COD 1531888", "contact_space_group": "R-3m", "spin": "none, so any magnetic order is left out", "terminating_element": "H", "segregated_element": null, "method": "Periodic cells of alternating semiconductor and contact, each with two interfaces and its own orientation of the contact, which takes the strain. The learned potential PET-MAD chose each cell's endings and arrangement. Our DFT code then relaxed all but the semiconductor's middle in r²SCAN (PAW, 480 eV). A barrier joins r²SCAN's Fermi level to the bulk's HSE06 band edges through the electrostatic potential in that middle, with spin–orbit coupling in the valence edge. It and the interface energy are means of the cell's two interfaces. The interface energy is against the bulk semiconductor and the strained contact, whose strain energy is the learned potential's, at the chemical potentials given, which are in the middle of any range that is left free, and against the pure element for any added atoms. That with no reservoir has each cell at the potentials that favour it least, of those that the two crystals allow. A relaxation has settled once its forces are under 0.12 eV/Å and the next step promises under 0.03 eV, or once they are under 0.35 eV/Å and two steps have gained under 0.03 eV.", "check_against_measurements": {"summary": "This method failed its comparison with measurements on such contacts. Against published hole barriers of 38 contacts on bare or terminated diamond, it was 0.62 eV off (root mean square), and 0.31 eV too high on average. The difference between two contacts or terminations was 0.66 eV off, which ties with the 0.67 eV of predicting none. Compounds and interface energies are unchecked. That comparison came before terminated faces were made to keep their order, and a rerun of most of those cases was no better. The calculated gap is 5.30 eV, against a measured 5.47 (as quoted by Baumann and Nemanich, Journal of Applied Physics 83, 2072, 1998). So these values are this method's, and aren't known to be a real contact's.", "properties": {}}, "notes": ["with one cell, the barrier is that of the arrangement found, and another search could give a different one", "every interface is clean and at 0 K; the search lets the outer 3 to 4 Å of each crystal mix, which for a reactive metal can take up most or all of the contact, as that may be only 11 Å thick", "the search is short and can miss the lowest arrangement, and the barriers have no image lowering or band bending", "the k-mesh is shifted to leave out the zone's centre, so states at a band's very edge aren't sampled; a negative barrier means that the Fermi level lies in the band, and its size is rough", "VASP supplied the band edges' small steps from the k-mesh to the true extrema, and the spin–orbit shift", "each face has one terminating atom for each of its outer atoms, and the search favoured arrangements that keep that layer on it under the contact"], "electron_barrier_eV": 2.9, "hole_barrier_eV": 2.4, "hse06_band_gap_eV": 5.3, "interface_energy_J_per_m2": 0.34, "interface_energy_with_no_reservoir_J_per_m2": 0.34, "values_are": "means over the cells", "cells_without_a_result": 0, "barrier_standard_error_eV": 0.14, "barrier_standard_error_is": "from the 0.14 eV by which such a contact's cells usually scatter", "chemical_potentials_against_the_elements_eV": {"C": 0.0, "Y": -0.71}, "cells": [{"contact_face": "(10-11)", "contact_strains_percent": [4.7, -4.9], "area_angstrom2": 44.8, "formula": "C160H20Y20", "electron_barrier_eV": 2.9, "hole_barrier_eV": 2.4, "interface_energy_J_per_m2": 0.34, "k_mesh": [4, 4, 1], "largest_force_eV_per_angstrom": 0.216, "relaxation_settled": true, "thickest_mixed_layer_angstrom": 0.0, "contact_atoms": 30, "contact_atoms_over_3.6_angstrom_from_the_semiconductors": 26, "structure_from_the_learned_potential": {"lattice_angstrom": [[-5.035, 3.561, 0.0], [-2.518, -7.121, 0.0], [1.598, -1.513, 37.346]], "species": ["Y", "Y", "Y", "Y", "C", "C", "Y", "Y", "H", "H", "H", "H", "H", "H", "H", "H", "H", "H", "C", "C", "C", "C", "C", "C", "C", "C", "C", "C", "C", "C", "C", "C", "C", "C", "C", "C", "C", "C", "C", "C", "C", "C", "C", "C", "C", "C", "C", "C", "C", "C", "C", "C", "C", "C", "C", "C", "C", "C", "C", "C", "C", "C", "C", "C", "C", "C", "C", "C", "C", "C", "C", "C", "C", "C", "C", "C", "C", "C", "C", "C", "C", "C", "C", "C", "C", "C", "C", "C", "C", "C", "C", "C", "C", "C", "C", "C", "C", "C", "C", "C", "C", "C", "C", "C", "C", "C", "C", "C", "C", "C", "C", "C", "C", "C", "C", "C", "C", "C", "C", "C", "C", "C", "C", "C", "C", "C", "C", "C", "C", "C", "C", "C", "C", "C", "C", "C", "C", "C", "C", "C", "C", "C", "C", "C", "C", "C", "C", "C", "C", "C", "C", "C", "C", "C", "C", "C", "C", "C", "C", "C", "C", "C", "C", "C", "C", "C", "C", "C", "H", "H", "H", "H", "H", "H", "H", "H", "H", "H", "Y", "Y", "C", "C", "Y", "Y", "Y", "Y", "C", "C", "Y", "Y", "Y", "Y", "C", "C", "Y", "Y", "Y", "Y", "C", "C"], "cartesian_positions_angstrom": [[-4.598, -2.998, -15.443], [-3.34, 0.565, -15.442], [-5.018, 3.152, -13.935], [-6.274, -0.416, -13.935], [-4.146, 0.849, -13.242], [-5.393, -2.72, -13.236], [-3.609, -1.328, -12.408], [-4.88, -4.901, -12.397], [-2.495, -3.868, -10.333], [-5.018, 3.254, -10.336], [-5.058, -0.306, -10.341], [-6.296, -2.335, -10.341], [-1.248, -2.351, -10.344], [-3.795, 1.195, -10.329], [-3.728, -5.947, -10.322], [-2.489, -0.27, -10.321], [-5.055, -3.782, -10.285], [-3.778, -2.44, -10.282], [-5.043, -0.906, -9.415], [-3.77, -5.312, -9.412], [-2.511, -4.46, -9.406], [-6.296, -1.761, -9.41], [-5.038, 2.659, -9.413], [-3.78, 1.802, -9.41], [-1.258, -1.758, -9.419], [-2.514, -0.903, -9.409], [-5.037, -4.463, -9.407], [-3.78, -1.754, -9.408], [-1.257, 0.892, -8.179], [-6.297, -2.671, -8.18], [-1.258, -2.667, -8.184], [-5.037, 0.008, -8.182], [-2.519, -7.116, -8.179], [-2.516, -3.55, -8.177], [-3.777, 0.891, -8.176], [-2.517, 0.012, -8.176], [-3.776, -2.667, -8.177], [-5.035, -3.549, -8.174], [-1.255, -1.778, -6.92], [-3.775, -5.334, -6.916], [-5.033, -0.887, -6.92], [-2.513, -4.448, -6.919], [-6.292, -1.779, -6.92], [-5.034, 2.673, -6.916], [-3.773, -1.775, -6.919], [-2.513, -0.888, -6.919], [-5.034, -4.446, -6.921], [-3.774, 1.786, -6.917], [-1.256, -2.668, -5.662], [-5.032, 0.004, -5.662], [-2.515, 0.003, -5.66], [-2.516, -7.118, -5.659], [-2.514, -3.558, -5.661], [-3.773, -6.23, -5.661], [-3.772, -2.669, -5.665], [-5.032, -3.557, -5.661], [-6.293, -2.668, -5.661], [-3.774, 0.892, -5.664], [-5.034, -0.889, -4.406], [-2.517, -0.888, -4.404], [-5.034, 2.671, -4.405], [-5.034, -4.448, -4.405], [-2.514, -4.45, -4.405], [-1.258, -1.779, -4.403], [-3.775, -1.781, -4.405], [-6.291, -1.781, -4.401], [-3.775, -5.339, -4.402], [-3.775, 1.78, -4.404], [-2.518, 0.0, -3.147], [-3.777, -2.67, -3.147], [-5.036, -3.561, -3.147], [-3.777, 0.89, -3.147], [0.0, 0.0, -3.147], [-1.259, -2.67, -3.147], [-2.518, -3.561, -3.147], [-1.259, 0.89, -3.147], [-5.036, 0.0, -3.147], [-6.294, -2.67, -3.147], [-3.777, -5.341, -1.888], [-2.518, -0.89, -1.888], [-3.777, -1.78, -1.888], [-5.036, -4.451, -1.888], [-6.294, -1.78, -1.888], [-5.036, 2.67, -1.888], [-1.259, -1.78, -1.888], [-2.518, -4.451, -1.888], [-3.777, 1.78, -1.888], [-5.036, -0.89, -1.888], [-2.518, -3.561, -0.629], [-1.259, 0.89, -0.629], [-2.518, 0.0, -0.629], [-3.777, -2.67, -0.629], [-5.036, 0.0, -0.629], [-6.294, -2.67, -0.629], [0.0, 0.0, -0.629], [-1.259, -2.67, -0.629], [-5.036, -3.561, -0.629], [-3.777, 0.89, -0.629], [-1.259, -1.78, 0.629], [-2.518, -4.451, 0.629], [-3.777, -5.341, 0.629], [-2.518, -0.89, 0.629], [-3.777, 1.78, 0.629], [-5.036, -0.89, 0.629], [-6.294, -1.78, 0.629], [-5.036, 2.67, 0.629], [-3.777, -1.78, 0.629], [-5.036, -4.451, 0.629], [0.0, 0.0, 1.888], [-1.259, -2.67, 1.888], [-2.518, -3.561, 1.888], [-1.259, 0.89, 1.888], [-5.036, -3.561, 1.888], [-3.777, 0.89, 1.888], [-5.036, 0.0, 1.888], [-6.294, -2.67, 1.888], [-2.518, 0.0, 1.888], [-3.777, -2.67, 1.888], [-6.294, -1.78, 3.147], [-5.036, 2.67, 3.147], [-1.259, -1.78, 3.147], [-2.518, -4.451, 3.147], [-3.777, -1.78, 3.147], [-5.036, -4.451, 3.147], [-3.777, 1.78, 3.147], [-5.036, -0.89, 3.147], [-3.777, -5.341, 3.147], [-2.518, -0.89, 3.147], [-2.513, -0.004, 4.4], [-3.772, -2.669, 4.402], [-2.518, -3.562, 4.404], [-5.032, -3.559, 4.404], [-6.291, -2.668, 4.404], [-3.772, 0.886, 4.405], [-2.514, -7.118, 4.405], [-1.26, -2.673, 4.406], [-1.257, 0.892, 4.406], [-5.034, -0.002, 4.406], [-3.775, -1.779, 5.66], [-6.296, -1.78, 5.662], [-3.779, 1.775, 5.665], [-5.038, -0.892, 5.664], [-2.518, -0.884, 5.665], [-5.035, 2.668, 5.658], [-5.042, -4.447, 5.665], [-1.26, -1.776, 5.66], [-2.518, -4.454, 5.658], [-3.781, -5.338, 5.665], [-6.293, -2.67, 6.922], [-5.035, 0.003, 6.924], [-2.515, -7.113, 6.914], [-2.52, 0.007, 6.926], [-3.772, -2.674, 6.92], [-5.034, -3.551, 6.923], [-3.777, 0.888, 6.927], [-2.515, -3.557, 6.917], [-1.258, -2.677, 6.916], [-1.258, 0.888, 6.923], [-6.29, -1.758, 8.153], [-5.027, -0.905, 8.155], [-5.031, 2.658, 8.147], [-2.525, -0.909, 8.153], [-3.785, -5.321, 8.151], [-1.261, -1.758, 8.146], [-3.779, -1.771, 8.155], [-2.524, -4.471, 8.152], [-3.773, 1.804, 8.153], [-5.038, -4.46, 8.154], [-6.266, -2.433, 9.035], [-5.027, 3.333, 9.031], [-1.287, -2.405, 9.05], [-2.554, -3.831, 9.059], [-5.009, -0.302, 9.075], [-2.522, -0.312, 9.076], [-3.755, 1.203, 9.077], [-3.795, -5.917, 9.077], [-5.032, -3.876, 9.078], [-3.791, -2.354, 9.082], [-6.537, -1.358, 11.211], [-5.283, 2.191, 11.208], [-6.012, -3.537, 12.028], [-4.744, 0.019, 12.024], [-2.615, 1.287, 12.725], [-3.875, -2.283, 12.728], [-5.546, 0.305, 14.231], [-6.808, -3.256, 14.236], [-4.744, -1.96, 15.01], [-3.484, 1.601, 15.008], [-4.008, -4.205, 15.794], [-2.749, -0.645, 15.794], [-4.398, 1.928, 17.276], [-5.657, -1.632, 17.276], [-4.905, -3.882, 18.065], [-3.646, -0.322, 18.066], [-1.636, 0.988, 18.86], [-2.895, -2.572, 18.86], [-4.544, 0.001, 20.341], [-5.802, -3.56, 20.34], [-2.552, 1.318, 21.122], [-3.809, -2.245, 21.123]]}, "structure_relaxed_in_r2scan": {"lattice_angstrom": [[-5.035, 3.561, 0.0], [-2.518, -7.121, 0.0], [1.565, -1.47, 37.665]], "species": ["Y", "Y", "Y", "Y", "C", "C", "Y", "Y", "H", "H", "H", "H", "H", "H", "H", "H", "H", "H", "C", "C", "C", "C", "C", "C", "C", "C", "C", "C", "C", "C", "C", "C", "C", "C", "C", "C", "C", "C", "C", "C", "C", "C", "C", "C", "C", "C", "C", "C", "C", "C", "C", "C", "C", "C", "C", "C", "C", "C", "C", "C", "C", "C", "C", "C", "C", "C", "C", "C", "C", "C", "C", "C", "C", "C", "C", "C", "C", "C", "C", "C", "C", "C", "C", "C", "C", "C", "C", "C", "C", "C", "C", "C", "C", "C", "C", "C", "C", "C", "C", "C", "C", "C", "C", "C", "C", "C", "C", "C", "C", "C", "C", "C", "C", "C", "C", "C", "C", "C", "C", "C", "C", "C", "C", "C", "C", "C", "C", "C", "C", "C", "C", "C", "C", "C", "C", "C", "C", "C", "C", "C", "C", "C", "C", "C", "C", "C", "C", "C", "C", "C", "C", "C", "C", "C", "C", "C", "C", "C", "C", "C", "C", "C", "C", "C", "C", "C", "C", "C", "H", "H", "H", "H", "H", "H", "H", "H", "H", "H", "Y", "Y", "C", "C", "Y", "Y", "Y", "Y", "C", "C", "Y", "Y", "Y", "Y", "C", "C", "Y", "Y", "Y", "Y", "C", "C"], "cartesian_positions_angstrom": [[-4.601, -3.042, -15.7], [-3.341, 0.522, -15.702], [-5.022, 3.101, -14.214], [-6.278, -0.459, -14.216], [-4.137, 0.812, -13.451], [-5.38, -2.753, -13.442], [-3.592, -1.355, -12.71], [-4.869, -4.921, -12.692], [-2.496, -3.888, -10.343], [-5.025, 3.234, -10.346], [-5.045, -0.309, -10.339], [-6.292, -2.339, -10.348], [-1.245, -2.346, -10.345], [-3.794, 1.207, -10.336], [-3.739, -5.926, -10.333], [-2.496, -0.308, -10.338], [-5.041, -3.841, -10.317], [-3.777, -2.386, -10.32], [-5.033, -0.907, -9.419], [-3.767, -5.319, -9.415], [-2.507, -4.47, -9.413], [-6.288, -1.764, -9.418], [-5.03, 2.654, -9.42], [-3.773, 1.799, -9.412], [-1.252, -1.763, -9.419], [-2.509, -0.91, -9.415], [-5.03, -4.471, -9.412], [-3.772, -1.757, -9.414], [-1.252, 0.89, -8.184], [-6.291, -2.674, -8.186], [-1.255, -2.672, -8.187], [-5.032, 0.005, -8.187], [-2.512, -7.12, -8.187], [-2.513, -3.557, -8.184], [-3.77, 0.884, -8.186], [-2.509, 0.002, -8.184], [-3.771, -2.672, -8.183], [-5.031, -3.554, -8.182], [-1.252, -1.782, -6.922], [-3.771, -5.34, -6.92], [-5.03, -0.886, -6.922], [-2.509, -4.451, -6.922], [-6.286, -1.783, -6.924], [-5.028, 2.672, -6.92], [-3.771, -1.779, -6.919], [-2.511, -0.889, -6.92], [-5.029, -4.448, -6.921], [-3.768, 1.778, -6.925], [-1.254, -2.67, -5.663], [-5.031, 0.001, -5.662], [-2.511, 0.0, -5.662], [-2.512, -7.12, -5.661], [-2.512, -3.561, -5.662], [-3.771, -6.23, -5.662], [-3.771, -2.672, -5.662], [-5.029, -3.56, -5.663], [-6.288, -2.671, -5.662], [-3.771, 0.889, -5.664], [-5.032, -0.89, -4.405], [-2.515, -0.891, -4.405], [-5.03, 2.669, -4.404], [-5.033, -4.45, -4.405], [-2.514, -4.452, -4.404], [-1.255, -1.779, -4.405], [-3.773, -1.78, -4.404], [-6.291, -1.779, -4.405], [-3.774, -5.338, -4.403], [-3.772, 1.78, -4.406], [-2.518, 0.0, -3.147], [-3.777, -2.67, -3.147], [-5.036, -3.561, -3.147], [-3.777, 0.89, -3.147], [0.0, 0.0, -3.147], [-1.259, -2.67, -3.147], [-2.518, -3.561, -3.147], [-1.259, 0.89, -3.147], [-5.036, 0.0, -3.147], [-6.294, -2.67, -3.147], [-3.777, -5.341, -1.888], [-2.518, -0.89, -1.888], [-3.777, -1.78, -1.888], [-5.036, -4.451, -1.888], [-6.294, -1.78, -1.888], [-5.036, 2.67, -1.888], [-1.259, -1.78, -1.888], [-2.518, -4.451, -1.888], [-3.777, 1.78, -1.888], [-5.036, -0.89, -1.888], [-2.518, -3.561, -0.629], [-1.259, 0.89, -0.629], [-2.518, 0.0, -0.629], [-3.777, -2.67, -0.629], [-5.036, 0.0, -0.629], [-6.294, -2.67, -0.629], [0.0, 0.0, -0.629], [-1.259, -2.67, -0.629], [-5.036, -3.561, -0.629], [-3.777, 0.89, -0.629], [-1.259, -1.78, 0.629], [-2.518, -4.451, 0.629], [-3.777, -5.341, 0.629], [-2.518, -0.89, 0.629], [-3.777, 1.78, 0.629], [-5.036, -0.89, 0.629], [-6.294, -1.78, 0.629], [-5.036, 2.67, 0.629], [-3.777, -1.78, 0.629], [-5.036, -4.451, 0.629], [0.0, 0.0, 1.888], [-1.259, -2.67, 1.888], [-2.518, -3.561, 1.888], [-1.259, 0.89, 1.888], [-5.036, -3.561, 1.888], [-3.777, 0.89, 1.888], [-5.036, 0.0, 1.888], [-6.294, -2.67, 1.888], [-2.518, 0.0, 1.888], [-3.777, -2.67, 1.888], [-6.294, -1.78, 3.147], [-5.036, 2.67, 3.147], [-1.259, -1.78, 3.147], [-2.518, -4.451, 3.147], [-3.777, -1.78, 3.147], [-5.036, -4.451, 3.147], [-3.777, 1.78, 3.147], [-5.036, -0.89, 3.147], [-3.777, -5.341, 3.147], [-2.518, -0.89, 3.147], [-2.518, -0.002, 4.403], [-3.777, -2.671, 4.405], [-2.518, -3.561, 4.405], [-5.036, -3.562, 4.405], [-6.292, -2.67, 4.404], [-3.776, 0.891, 4.407], [-2.515, -7.118, 4.402], [-1.259, -2.672, 4.404], [-1.259, 0.89, 4.405], [-5.035, -0.0, 4.404], [-3.778, -1.783, 5.664], [-6.293, -1.783, 5.661], [-3.78, 1.783, 5.664], [-5.037, -0.889, 5.663], [-2.517, -0.891, 5.663], [-5.038, 2.674, 5.658], [-5.035, -4.45, 5.665], [-1.258, -1.783, 5.661], [-2.514, -4.451, 5.664], [-3.775, -5.342, 5.662], [-6.293, -2.675, 6.922], [-5.037, 0.002, 6.924], [-2.517, -7.117, 6.922], [-2.521, 0.001, 6.925], [-3.776, -2.676, 6.928], [-5.036, -3.558, 6.925], [-3.778, 0.886, 6.923], [-2.517, -3.558, 6.925], [-1.259, -2.673, 6.924], [-1.262, 0.884, 6.922], [-6.291, -1.761, 8.151], [-5.032, -0.906, 8.156], [-5.033, 2.652, 8.152], [-2.522, -0.906, 8.155], [-3.781, -5.325, 8.148], [-1.262, -1.757, 8.151], [-3.777, -1.764, 8.156], [-2.521, -4.474, 8.152], [-3.772, 1.798, 8.153], [-5.034, -4.468, 8.155], [-6.275, -2.406, 9.046], [-5.025, 3.29, 9.051], [-1.284, -2.371, 9.066], [-2.555, -3.858, 9.066], [-5.011, -0.317, 9.081], [-2.53, -0.321, 9.081], [-3.762, 1.2, 9.073], [-3.79, -5.909, 9.077], [-5.028, -3.899, 9.088], [-3.777, -2.346, 9.084], [-6.542, -1.345, 11.348], [-5.294, 2.206, 11.361], [-6.02, -3.519, 12.084], [-4.746, 0.035, 12.088], [-2.61, 1.298, 12.857], [-3.867, -2.262, 12.852], [-5.546, 0.32, 14.34], [-6.805, -3.238, 14.339], [-4.768, -1.947, 15.067], [-3.51, 1.614, 15.064], [-4.004, -4.201, 15.909], [-2.746, -0.642, 15.909], [-4.427, 1.942, 17.356], [-5.687, -1.618, 17.356], [-4.92, -3.878, 18.146], [-3.661, -0.317, 18.146], [-1.636, 0.984, 18.937], [-2.896, -2.577, 18.938], [-4.577, 0.007, 20.385], [-5.836, -3.554, 20.383], [-2.556, 1.316, 21.23], [-3.813, -2.246, 21.233]]}}], "run_times": ["structure search with the learned potential PET-MAD (200 atoms): 1,515 s on 16 vCPUs (AMD EPYC).", "r²SCAN relaxation in our DFT code (200 atoms): 249 s on 16 vCPUs (Intel Xeon).", "r²SCAN single point in our DFT code (200 atoms): 413 s on 16 vCPUs (Intel Xeon)."]}